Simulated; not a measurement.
{"formula": "Fe3CoPd4", "space_group": "C2/m", "property": "electric field gradients and quadrupole couplings", "method": {"name": "r²SCAN", "program": "our DFT code", "known_error": "In our tests on 74 crystals, none a known magnet or with a U, 83 quadrupole couplings lay typically 10% from the measured ones, but small ones can be far off, and in four salts with nearly degenerate d orbitals Fe's Mössbauer splittings were mostly 1.6 to 3 times too large."}, "notes": ["The gradients are for atoms at rest. Vzz is the tensor's principal value of largest size. A coupling is the size of eQVzz/h, for the isotope's tabulated quadrupole moment Q (Stone, IAEA, INDC(NDS)-0833, 2021). A site's number counts its element's sites in the structure's order.", "The gradients are those of the magnetic state, whose order, uneven filling of the orbitals or slight distortion can give a site a gradient or an asymmetry that the structure's symmetry forbids. Where it makes a site's atoms differ, the largest is given. An NQR line leaves out the hyperfine field of that order, which would split it.", "The remaining notes are on the crystal's structure and ground state.", "r²SCAN puts the magnetic metals Cr, Fe and Co too low in energy beside many of their compounds, so one that has been made can seem unstable, most of all where that element is among its competing phases.", "r²SCAN can give a metal moments that are too large, or that the real one lacks, and can choose the wrong order."], "caution": "Some of these results are doubtful; see the notes after them.", "structure": {"cell": {"a": 8.4, "b": 3.792, "c": 7.66, "beta": 117.17}, "sites": [["Fe", "2a", 0, 0, 0], ["Fe", "4i", 0.4991, 0, 0.2555], ["Co", "2c", 0, 0, 0.5], ["Pd", "4i", 0.2494, 0, 0.3753], ["Pd", "4i", 0.2503, 0, 0.8744]], "relaxed_in": "r²SCAN", "starting_structure": "a calculated one from the Alexandria database"}, "values": {"sites": {"Fe1": {"Vzz_1e21_V_per_m2": 6.52, "asymmetry": 0.01}, "Fe2": {"Vzz_1e21_V_per_m2": 0.21, "asymmetry": 0.78}, "Co": {"Vzz_1e21_V_per_m2": -3.52, "asymmetry": 0.64, "Vzz_axis": "at 45° to its shortest bond (to Pd)", "isotope": "59Co", "quadrupole_coupling_size_MHz": 35.8, "highest_NQR_line_MHz": 7.33}, "Pd1": {"Vzz_1e21_V_per_m2": 1.88, "asymmetry": 0.16, "isotope": "105Pd", "quadrupole_coupling_size_MHz": 30.0, "highest_NQR_line_MHz": 8.95}, "Pd2": {"Vzz_1e21_V_per_m2": 2.25, "asymmetry": 0.14, "isotope": "105Pd", "quadrupole_coupling_size_MHz": 36.0, "highest_NQR_line_MHz": 10.7}}}, "ground_state": {"method": "r²SCAN", "program": "our DFT code", "energy_above_hull_meV_per_atom": 78, "magnetic_order": "ferromagnetic"}, "notes_on_the_results": {"notes": ["By Löwdin's projections, Co's d orbitals hold 7.67 electrons, and dxy + dx²−y² − (dxz + dyz)/2 − dz² is −0.08, with z along the axis of Vzz. These counts move charge from anions to cations, so they compare only between sites with like neighbours, and to about 0.03 electron. A positive imbalance makes Vzz more positive, but uneven p orbitals, which aren't counted, often outweigh it.", "The gradient at Pd1 and Pd2 is what is left of large parts that cancel. In our repeats of gradients over 0.3 × 10²¹ V/m² that passed our other checks, our DFT code's and VASP's sizes differed by over a quarter at 3 of 36 sites of Pd and 12 of 55 of Pt.", "At Fe1, Fe2, Pd1 and Pd2, a coarser mesh of k-points may change the gradient by up to a quarter, or by 0.04 × 10²¹ V/m² where it is small."]}, "run_times": {"this_property": ["Our DFT code, r²SCAN single point with electric field gradients, 2 runs (8 atoms, spin-polarised): 2.3 min (1,944 k-points) and 4.5 min (3,888 k-points) on 16 vCPUs (AMD EPYC).", "Our DFT code, r²SCAN single point (8 atoms, 882 k-points, spin-polarised): 74 s on 16 vCPUs (AMD EPYC).", "Together these used 2.1 vCPU-hours."]}}